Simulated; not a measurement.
{"series": "A radical breaks one of a surface atom's bonds (the etchant: H; the surface: β-Si₃N₄(0001) with 6.0 NH₂ and 6.0 NH per nm²; the site: 1; the atom's end groups at first: F; the atom that the radical attacks: its neighbour; the kind of bond: one to the solid; the earlier steps' gas: HF)", "what_changes": "the number of earlier steps on that atom", "about": "These values are gathered from the members' own records, and the series may have further members that aren't given here. A pair of members is compared in the methods that have both. The methods disagree on it if two put it in opposite orders, each by more than any stated margin, and it's otherwise too close to tell if one is within that margin. Signs are counted likewise. A percentage is null where the mean size is within the margin. Agreement between methods doesn't show that they're right.", "quantities": [{"quantity": "the adsorption energy, in eV", "methods_and_checks": [{"for": ["0, (*N)₂(*NH)SiF, bond to *NH (a back bond)"], "about": "Plane-wave PAW DFT on slabs in the DFT code, with no zero-point terms. A learned potential proposed the structures, r²SCAN+rVV10 converged them, and any other method is a single point on those. For five abstractions of H from silanes and germane by H or Br atoms in the gas, whose measured activation energies are 0.03 to 0.22 eV, r²SCAN+rVV10 and HSE06-D3(BJ) gave no barrier, and CCSD(T) on r²SCAN+rVV10's paths was 67% too low, so all missed our mark. The highest step of one atom's removal didn't predict the measured activation energies of eight whole etches of Si and SiO₂, and missed our mark. Three of those, all by halogens or their atoms, had a stage for which no path to a stable product was found, and the other five were off by 0.8 eV on average (about 80%). RPBE has no dispersion term, so can put a state that dispersion binds, as it does a large adsorbed molecule, far too high. The methods' agreement is therefore also counted without it. A value “on a cluster” is a hybrid's on the slab, corrected to the named method on a cluster that is cut from it, and so isn't independent of that hybrid's."}, {"for": ["1, (*N)₂SiF₂, bond to *N (a back bond)"], "about": "Plane-wave PAW DFT on slabs in the DFT code, with no zero-point terms. A learned potential proposed the structures, r²SCAN+rVV10 converged them, and any other method is a single point on those. For five abstractions of H from silanes and germane by H or Br atoms in the gas, whose measured activation energies are 0.03 to 0.22 eV, r²SCAN+rVV10 and HSE06-D3(BJ) gave no barrier, and CCSD(T) on r²SCAN+rVV10's paths was 67% too low, so all missed our mark. The highest step of one atom's removal didn't predict the measured activation energies of eight whole etches of Si and SiO₂, and missed our mark. Three of those, all by halogens or their atoms, had a stage for which no path to a stable product was found, and the other five were off by 0.8 eV on average (about 80%). RPBE has no dispersion term, so can put a state that dispersion binds, as it does a large adsorbed molecule, far too high. The methods' agreement is therefore also counted without it."}], "members": [{"member": "0, (*N)₂(*NH)SiF, bond to *NH (a back bond)", "note": "Its own record lists a doubt.", "r²SCAN+rVV10": -0.15, "CCSD(T) on a cluster": -0.01, "HSE06-D3(BJ)": -0.03, "rev-vdW-DF2": -0.16, "RPBE": 0.11, "ωB97M-V on a cluster": 0.02}, {"member": "1, (*N)₂SiF₂, bond to *N (a back bond)", "note": "Its own record lists a doubt.", "r²SCAN+rVV10": -0.16, "HSE06-D3(BJ)": -0.01, "rev-vdW-DF2": -0.24, "RPBE": 0.1}], "agreement": {"margin": 0.03, "all methods but CCSD(T) on a cluster and RPBE and ωB97M-V on a cluster": {"on_each_member's_sign": {"agree": 0, "disagree": 0, "too_close_to_tell": 2}, "on_each_pair's_order": {"agree": 0, "disagree": 0, "too_close_to_tell": 1}}, "all methods": {"on_each_member's_sign": {"agree": 0, "disagree": 2}, "on_each_pair's_order": {"agree": 0, "disagree": 0, "too_close_to_tell": 1}}, "HSE06-D3(BJ) against r²SCAN+rVV10": {"on_each_member's_sign": {"agree": 0, "disagree": 0, "too_close_to_tell": 2}, "on_each_pair's_order": {"agree": 0, "disagree": 0, "too_close_to_tell": 1}, "mean_difference": 0.135, "mean_absolute_difference_as_percent_of_the_mean_size": 87.1, "mean_absolute_difference_in_changes_between_members_as_percent_of_their_mean_size": null}, "rev-vdW-DF2 against r²SCAN+rVV10": {"on_each_member's_sign": {"agree": 2, "disagree": 0}, "on_each_pair's_order": {"agree": 0, "disagree": 0, "too_close_to_tell": 1}, "mean_difference": -0.045, "mean_absolute_difference_as_percent_of_the_mean_size": 29.0, "mean_absolute_difference_in_changes_between_members_as_percent_of_their_mean_size": null}, "RPBE against r²SCAN+rVV10": {"on_each_member's_sign": {"agree": 0, "disagree": 2}, "on_each_pair's_order": {"agree": 0, "disagree": 0, "too_close_to_tell": 1}, "mean_difference": 0.26, "mean_absolute_difference_as_percent_of_the_mean_size": 167.7, "mean_absolute_difference_in_changes_between_members_as_percent_of_their_mean_size": null}}}, {"quantity": "the reaction energy, in eV", "methods_and_checks": ["Plane-wave PAW DFT on slabs in the DFT code, with no zero-point terms. A learned potential proposed the structures, r²SCAN+rVV10 converged them, and any other method is a single point on those. For five abstractions of H from silanes and germane by H or Br atoms in the gas, whose measured activation energies are 0.03 to 0.22 eV, r²SCAN+rVV10 and HSE06-D3(BJ) gave no barrier, and CCSD(T) on r²SCAN+rVV10's paths was 67% too low, so all missed our mark. The highest step of one atom's removal didn't predict the measured activation energies of eight whole etches of Si and SiO₂, and missed our mark. Three of those, all by halogens or their atoms, had a stage for which no path to a stable product was found, and the other five were off by 0.8 eV on average (about 80%). RPBE has no dispersion term, so can put a state that dispersion binds, as it does a large adsorbed molecule, far too high. The methods' agreement is therefore also counted without it."], "members": [{"member": "1, (*N)₂SiF₂, bond to *N (a back bond)", "note": "Its own record lists a doubt. It's to the lowest product found, which is at another bond or site than the path. The path's own is -0.08 eV in r²SCAN+rVV10.", "r²SCAN+rVV10": -0.46, "HSE06-D3(BJ)": -0.33, "rev-vdW-DF2": -0.6, "RPBE": -0.69}, {"member": "2, (*N)SiF₃, bond to *N (a back bond)", "note": "Its own record lists a doubt. This value counts from a form of the surface 0.13 eV below the prepared one in r²SCAN+rVV10. ", "r²SCAN+rVV10": 0.45, "HSE06-D3(BJ)": 0.5, "rev-vdW-DF2": 0.15, "RPBE": -0.4, "ωB97M-V": 0.62}], "agreement": {"margin": 0.03, "all methods but RPBE": {"on_each_member's_sign": {"agree": 2, "disagree": 0}, "on_each_pair's_order": {"agree": 1, "disagree": 0}}, "all methods": {"on_each_member's_sign": {"agree": 1, "disagree": 1}, "on_each_pair's_order": {"agree": 1, "disagree": 0}}, "HSE06-D3(BJ) against r²SCAN+rVV10": {"on_each_member's_sign": {"agree": 2, "disagree": 0}, "on_each_pair's_order": {"agree": 1, "disagree": 0}, "mean_difference": 0.09, "mean_absolute_difference_as_percent_of_the_mean_size": 19.8, "mean_absolute_difference_in_changes_between_members_as_percent_of_their_mean_size": 8.8}, "rev-vdW-DF2 against r²SCAN+rVV10": {"on_each_member's_sign": {"agree": 2, "disagree": 0}, "on_each_pair's_order": {"agree": 1, "disagree": 0}, "mean_difference": -0.22, "mean_absolute_difference_as_percent_of_the_mean_size": 48.4, "mean_absolute_difference_in_changes_between_members_as_percent_of_their_mean_size": 17.6}, "RPBE against r²SCAN+rVV10": {"on_each_member's_sign": {"agree": 1, "disagree": 1}, "on_each_pair's_order": {"agree": 1, "disagree": 0}, "mean_difference": -0.54, "mean_absolute_difference_as_percent_of_the_mean_size": 118.7, "mean_absolute_difference_in_changes_between_members_as_percent_of_their_mean_size": 68.1}}}]}